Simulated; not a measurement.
{"series": "Core levels of the products of the adsorption of ZnMe2 on Si(100)", "what_changes": "how the surface is ended", "about": "These values are gathered from the members' own records, and the series may have further members that aren't given here. A pair of members is compared in the methods that have both. The methods disagree on it if two put it in opposite orders, each by more than any stated margin, and it's otherwise too close to tell if one is within that margin. Signs are counted likewise. A percentage is null where the mean size is within the margin. Agreement between methods doesn't show that they're right.", "quantities": [{"quantity": "Zn 2p3/2 binding energy from the clean face's vacuum level, in eV", "methods_and_checks": ["Plane-wave PAW DFT in VASP 6.6.1, as the difference of total energies with and without a core hole, corrected on a surface for the hole's periodic images. Each functional takes the same structure, which r²SCAN+rVV10 in our DFT code relaxed, mostly from a learned potential's proposal. Each element's binding energies are tied to one measured line, so the functionals' agreement on their size shows little, and it's their changes between members that test them. The runs have a frozen core, and on our test molecules r²SCAN's 2p shifts of Al, Si, P and S were on average 6 to 7% larger than all-electron PySCF's, by up to 0.6 eV, and some metals' were off by as large a share or more. A small shift whose initial- and final-state parts nearly cancel can be off by a larger one. A member with unlike atoms of an element gives the sort that its note names. Unless the quantity names an element, that atom can be of another element from one member to the next, as the one that binds comes first. Outside metals each face has its own zero, its vacuum level, so a change of binding energy between faces includes that of their potentials, and spectra wouldn't show it as it stands. Members can differ in their site and coverage, and their own records have the known errors."], "members": [{"member": "bare Si(100), with buckled dimers (p(2×2))", "note": "2p3/2 of Zn in CH3Zn, bonded to C, and to Si of the surface; its sort is unchecked against measurements", "r²SCAN": 1027.36, "HSE06": 1027.38, "PBEsol": 1027.25}, {"member": "Si(100)-(2×1), with one Cl on each dimer atom", "note": "2p3/2 of Zn in CH3Zn, bonded to C, and to Cl of the surface; its sort is unchecked against measurements", "r²SCAN": 1028.51, "HSE06": 1028.56, "PBEsol": 1028.39}, {"member": "Si(100)-(2×1), with one H on each dimer atom", "note": "2p3/2 of Zn in CH3Zn, bonded to C, and to Si of the surface; its sort is unchecked against measurements", "r²SCAN": 1027.32, "HSE06": 1027.34, "PBEsol": 1027.2}], "agreement": {"margin": 0.1, "all methods": {"on_each_member's_sign": {"agree": 3, "disagree": 0}, "on_each_pair's_order": {"agree": 2, "disagree": 0, "too_close_to_tell": 1}}, "HSE06 against r²SCAN": {"on_each_member's_sign": {"agree": 3, "disagree": 0}, "on_each_pair's_order": {"agree": 2, "disagree": 0, "too_close_to_tell": 1}, "mean_difference": 0.03, "mean_absolute_difference_as_percent_of_the_mean_size": 0.0, "mean_absolute_difference_in_changes_between_members_as_percent_of_their_mean_size": 2.5}, "PBEsol against r²SCAN": {"on_each_member's_sign": {"agree": 3, "disagree": 0}, "on_each_pair's_order": {"agree": 2, "disagree": 0, "too_close_to_tell": 1}, "mean_difference": -0.117, "mean_absolute_difference_as_percent_of_the_mean_size": 0.0, "mean_absolute_difference_in_changes_between_members_as_percent_of_their_mean_size": 0.8}}}, {"quantity": "shift from free ZnMe2's Zn bonded to 2 C, in eV", "methods_and_checks": ["Plane-wave PAW DFT in VASP 6.6.1, as the difference of total energies with and without a core hole, corrected on a surface for the hole's periodic images. Each functional takes the same structure, which r²SCAN+rVV10 in our DFT code relaxed, mostly from a learned potential's proposal. Each element's binding energies are tied to one measured line, so the functionals' agreement on their size shows little, and it's their changes between members that test them. The runs have a frozen core, and on our test molecules r²SCAN's 2p shifts of Al, Si, P and S were on average 6 to 7% larger than all-electron PySCF's, by up to 0.6 eV, and some metals' were off by as large a share or more. A small shift whose initial- and final-state parts nearly cancel can be off by a larger one. A member with unlike atoms of an element gives the sort that its note names. Unless the quantity names an element, that atom can be of another element from one member to the next, as the one that binds comes first. Outside metals each face has its own zero, its vacuum level, so a change of binding energy between faces includes that of their potentials, and spectra wouldn't show it as it stands. Members can differ in their site and coverage, and their own records have the known errors."], "members": [{"member": "bare Si(100), with buckled dimers (p(2×2))", "note": "2p3/2 of Zn in CH3Zn, bonded to C, and to Si of the surface; counted from free ZnMe2's Zn bonded to 2 C; its sort is unchecked against measurements", "r²SCAN": -1.32, "HSE06": -1.31, "PBEsol": -1.4}, {"member": "Si(100)-(2×1), with one Cl on each dimer atom", "note": "2p3/2 of Zn in CH3Zn, bonded to C, and to Cl of the surface; counted from free ZnMe2's Zn bonded to 2 C; its sort is unchecked against measurements", "r²SCAN": -0.18, "HSE06": -0.13, "PBEsol": -0.26}, {"member": "Si(100)-(2×1), with one H on each dimer atom", "note": "2p3/2 of Zn in CH3Zn, bonded to C, and to Si of the surface; counted from free ZnMe2's Zn bonded to 2 C; its sort is unchecked against measurements", "r²SCAN": -1.37, "HSE06": -1.35, "PBEsol": -1.46}], "agreement": {"margin": 0.1, "all methods": {"on_each_member's_sign": {"agree": 3, "disagree": 0}, "on_each_pair's_order": {"agree": 2, "disagree": 0, "too_close_to_tell": 1}}, "HSE06 against r²SCAN": {"on_each_member's_sign": {"agree": 3, "disagree": 0}, "on_each_pair's_order": {"agree": 2, "disagree": 0, "too_close_to_tell": 1}, "mean_difference": 0.0267, "mean_absolute_difference_as_percent_of_the_mean_size": 2.8, "mean_absolute_difference_in_changes_between_members_as_percent_of_their_mean_size": 3.4}, "PBEsol against r²SCAN": {"on_each_member's_sign": {"agree": 3, "disagree": 0}, "on_each_pair's_order": {"agree": 2, "disagree": 0, "too_close_to_tell": 1}, "mean_difference": -0.0833, "mean_absolute_difference_as_percent_of_the_mean_size": 8.7, "mean_absolute_difference_in_changes_between_members_as_percent_of_their_mean_size": 0.8}}}, {"quantity": "C 1s binding energy from the clean face's vacuum level, in eV", "methods_and_checks": ["Plane-wave PAW DFT in VASP 6.6.1, as the difference of total energies with and without a core hole, corrected on a surface for the hole's periodic images. Each functional takes the same structure, which r²SCAN+rVV10 in our DFT code relaxed, mostly from a learned potential's proposal. Each element's binding energies are tied to one measured line, so the functionals' agreement on their size shows little, and it's their changes between members that test them. The runs have a frozen core, and on our test molecules r²SCAN's 2p shifts of Al, Si, P and S were on average 6 to 7% larger than all-electron PySCF's, by up to 0.6 eV, and some metals' were off by as large a share or more. A small shift whose initial- and final-state parts nearly cancel can be off by a larger one. A member with unlike atoms of an element gives the sort that its note names. Unless the quantity names an element, that atom can be of another element from one member to the next, as the one that binds comes first. Outside metals each face has its own zero, its vacuum level, so a change of binding energy between faces includes that of their potentials, and spectra wouldn't show it as it stands. Members can differ in their site and coverage, and their own records have the known errors."], "members": [{"member": "bare Si(100), with buckled dimers (p(2×2))", "note": "1s of C in CH3, bonded to 3 H, and to Si of the surface; its sort is unchecked against measurements", "r²SCAN": 289.18, "HSE06": 289.19, "PBEsol": 289.15}, {"member": "Si(100)-(2×1), with one Cl on each dimer atom", "note": "1s of C in CH3, bonded to 3 H, and to Si of the surface; its sort is unchecked against measurements", "r²SCAN": 289.24, "HSE06": 289.3, "PBEsol": 289.2}, {"member": "Si(100)-(2×1), with one H on each dimer atom", "note": "1s of C in CH3, bonded to 3 H, and to Si of the surface; its sort is unchecked against measurements", "r²SCAN": 289.01, "HSE06": 289.03, "PBEsol": 288.98}], "agreement": {"margin": 0.1, "all methods": {"on_each_member's_sign": {"agree": 3, "disagree": 0}, "on_each_pair's_order": {"agree": 2, "disagree": 0, "too_close_to_tell": 1}}, "HSE06 against r²SCAN": {"on_each_member's_sign": {"agree": 3, "disagree": 0}, "on_each_pair's_order": {"agree": 2, "disagree": 0, "too_close_to_tell": 1}, "mean_difference": 0.03, "mean_absolute_difference_as_percent_of_the_mean_size": 0.0, "mean_absolute_difference_in_changes_between_members_as_percent_of_their_mean_size": 21.7}, "PBEsol against r²SCAN": {"on_each_member's_sign": {"agree": 3, "disagree": 0}, "on_each_pair's_order": {"agree": 2, "disagree": 0, "too_close_to_tell": 1}, "mean_difference": -0.0333, "mean_absolute_difference_as_percent_of_the_mean_size": 0.0, "mean_absolute_difference_in_changes_between_members_as_percent_of_their_mean_size": 4.3}}}, {"quantity": "shift from free ZnMe2's C bonded to 3 H and Zn, in eV", "methods_and_checks": ["Plane-wave PAW DFT in VASP 6.6.1, as the difference of total energies with and without a core hole, corrected on a surface for the hole's periodic images. Each functional takes the same structure, which r²SCAN+rVV10 in our DFT code relaxed, mostly from a learned potential's proposal. Each element's binding energies are tied to one measured line, so the functionals' agreement on their size shows little, and it's their changes between members that test them. The runs have a frozen core, and on our test molecules r²SCAN's 2p shifts of Al, Si, P and S were on average 6 to 7% larger than all-electron PySCF's, by up to 0.6 eV, and some metals' were off by as large a share or more. A small shift whose initial- and final-state parts nearly cancel can be off by a larger one. A member with unlike atoms of an element gives the sort that its note names. Unless the quantity names an element, that atom can be of another element from one member to the next, as the one that binds comes first. Outside metals each face has its own zero, its vacuum level, so a change of binding energy between faces includes that of their potentials, and spectra wouldn't show it as it stands. Members can differ in their site and coverage, and their own records have the known errors."], "members": [{"member": "bare Si(100), with buckled dimers (p(2×2))", "note": "1s of C in CH3, bonded to 3 H, and to Si of the surface; counted from free ZnMe2's C bonded to 3 H and Zn; its sort is unchecked against measurements", "r²SCAN": -0.38, "HSE06": -0.37, "PBEsol": -0.54}, {"member": "Si(100)-(2×1), with one Cl on each dimer atom", "note": "1s of C in CH3, bonded to 3 H, and to Si of the surface; counted from free ZnMe2's C bonded to 3 H and Zn; its sort is unchecked against measurements", "r²SCAN": -0.32, "HSE06": -0.26, "PBEsol": -0.49}, {"member": "Si(100)-(2×1), with one H on each dimer atom", "note": "1s of C in CH3, bonded to 3 H, and to Si of the surface; counted from free ZnMe2's C bonded to 3 H and Zn; its sort is unchecked against measurements", "r²SCAN": -0.55, "HSE06": -0.53, "PBEsol": -0.71}], "agreement": {"margin": 0.1, "all methods": {"on_each_member's_sign": {"agree": 3, "disagree": 0}, "on_each_pair's_order": {"agree": 2, "disagree": 0, "too_close_to_tell": 1}}, "HSE06 against r²SCAN": {"on_each_member's_sign": {"agree": 3, "disagree": 0}, "on_each_pair's_order": {"agree": 2, "disagree": 0, "too_close_to_tell": 1}, "mean_difference": 0.03, "mean_absolute_difference_as_percent_of_the_mean_size": 7.2, "mean_absolute_difference_in_changes_between_members_as_percent_of_their_mean_size": 21.7}, "PBEsol against r²SCAN": {"on_each_member's_sign": {"agree": 3, "disagree": 0}, "on_each_pair's_order": {"agree": 2, "disagree": 0, "too_close_to_tell": 1}, "mean_difference": -0.163, "mean_absolute_difference_as_percent_of_the_mean_size": 39.2, "mean_absolute_difference_in_changes_between_members_as_percent_of_their_mean_size": 4.3}}}, {"quantity": "shift from the substrate's own line, of a surface atom that the species has changed, in eV", "methods_and_checks": ["Plane-wave PAW DFT in VASP 6.6.1, as the difference of total energies with and without a core hole, corrected on a surface for the hole's periodic images. Each functional takes the same structure, which r²SCAN+rVV10 in our DFT code relaxed, mostly from a learned potential's proposal. Each element's binding energies are tied to one measured line, so the functionals' agreement on their size shows little, and it's their changes between members that test them. The runs have a frozen core, and on our test molecules r²SCAN's 2p shifts of Al, Si, P and S were on average 6 to 7% larger than all-electron PySCF's, by up to 0.6 eV, and some metals' were off by as large a share or more. A small shift whose initial- and final-state parts nearly cancel can be off by a larger one. A member with unlike atoms of an element gives the sort that its note names. Unless the quantity names an element, that atom can be of another element from one member to the next, as the one that binds comes first. Outside metals each face has its own zero, its vacuum level, so a change of binding energy between faces includes that of their potentials, and spectra wouldn't show it as it stands. Members can differ in their site and coverage, and their own records have the known errors."], "members": [{"member": "bare Si(100), with buckled dimers (p(2×2))", "note": "2p3/2 of surface Si bonded to 3 Si, and to C of the species; its sort is unchecked against measurements", "r²SCAN": 0.39, "HSE06": 0.4, "PBEsol": 0.35}, {"member": "Si(100)-(2×1), with one Cl on each dimer atom", "note": "2p3/2 of surface Si bonded to 3 Si, and to C of the species; its sort is unchecked against measurements", "r²SCAN": 0.16, "HSE06": 0.15, "PBEsol": 0.13}, {"member": "Si(100)-(2×1), with one H on each dimer atom", "note": "2p3/2 of surface Si bonded to H and 2 Si, and to C of the species; its sort is unchecked against measurements", "r²SCAN": 0.52, "HSE06": 0.5, "PBEsol": 0.41}], "agreement": {"margin": 0.1, "all methods": {"on_each_member's_sign": {"agree": 3, "disagree": 0}, "on_each_pair's_order": {"agree": 2, "disagree": 0, "too_close_to_tell": 1}}, "HSE06 against r²SCAN": {"on_each_member's_sign": {"agree": 3, "disagree": 0}, "on_each_pair's_order": {"agree": 2, "disagree": 0, "too_close_to_tell": 1}, "mean_difference": -0.00667, "mean_absolute_difference_as_percent_of_the_mean_size": 3.7, "mean_absolute_difference_in_changes_between_members_as_percent_of_their_mean_size": 8.3}, "PBEsol against r²SCAN": {"on_each_member's_sign": {"agree": 3, "disagree": 0}, "on_each_pair's_order": {"agree": 2, "disagree": 0, "too_close_to_tell": 1}, "mean_difference": -0.06, "mean_absolute_difference_as_percent_of_the_mean_size": 16.8, "mean_absolute_difference_in_changes_between_members_as_percent_of_their_mean_size": 22.2}}}]}